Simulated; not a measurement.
{"formula": "SrLa3Pt8", "space_group": "R3m", "property": "optical response and colour of a metal", "method": {"name": "r²SCAN", "program": "dft", "known_error": "In our tests on 21 metals, its reflectance near 633 nm missed the measured one by 4 percentage points in the median, but by 19 to 28 in copper, TiN and AuAl₂, and in an earlier test by 38 in VN."}, "notes": ["The spectrum is that of independent particles, without local fields or spin–orbit coupling. The free electrons' damping isn't calculated, but taken as 0.1 eV. The transitions between bands are smeared by 0.1 eV, and their lifetimes, which would smooth peaks and dips, are left out.", "A reflectance is a flat surface's at normal incidence, and the colour is that of its mirror reflection in daylight. They and ε are means over polarisations. The film is free-standing and has that mean ε, and the sunlight is AM1.5G. The sphere is far smaller than the wavelength, and a value for a range is a mean over photon energy. The dip is the lowest clear local minimum from 390 to 750 nm, and its place is only rough.", "r²SCAN misplaces the f levels of La, so the transitions from or to them are unreliable.", "The lowest plasmon is taken as the first energy at which ε₁ rises through zero with an ε₂ under 2, or under 5 if that zero is sharp. The strongest peak of energy loss can lie far higher. Over 8 eV ε₁ often grazes zero, so the plasmon can be many eV wide, and another zero could have counted. Its energy hasn't been tested against measurement."], "structure": {"cell": {"a": 5.53, "c": 27.086}, "sites": [["Sr", "3a", 0, 0, 0], ["La", "3a", 0, 0, 0.124], ["La", "3a", 0, 0, 0.5017], ["La", "3a", 0, 0, 0.6277], ["Pt", "3a", 0, 0, 0.3134], ["Pt", "3a", 0, 0, 0.8132], ["Pt", "9b", 0.1659, 0.8341, 0.3971], ["Pt", "9b", 0.1672, 0.8328, 0.896]], "relaxed_in": "r²SCAN", "starting_structure": "a calculated one from the Alexandria database"}, "values": {"unscreened_plasma_energy_of_free_electrons_eV": 3.52, "polarisation_of_plasmon_and_onset": "none, as they are those of the mean ε", "lowest_plasmon_eV": 12.39, "interband_onset_eV": null, "reflectance_percent": {"450 nm": 51, "550 nm": 53, "633 nm": 60, "650 nm": 61}, "permittivity_at_633_nm": {"ε1": -5.0, "ε2": 22}, "dip_in_reflectance": {"wavelength_nm": 490, "reflectance_percent": 48}, "interband_ε2": {"0.5 eV": 48, "0.75 eV": 45, "1 eV": 49, "1.25 eV": 26, "1.5 eV": 27, "2 eV": 21, "3 eV": 17, "5 eV": 8.7}, "plasmonic_quality_−ε1/ε2_at_633_nm": 0.23, "colour_CIELAB": {"L*": 78, "a*": 5, "b*": 3, "C*": 6}, "sunlight_absorbed_by_an_opaque_piece_percent": 41, "daylight_through_a_10_nm_film_percent": 25, "width_of_hyperbolic_range_eV": 0.0, "absorption_of_a_small_sphere_in_water_um2_per_um3": {"400 to 700 nm": 14, "700 to 1350 nm": 4.4}, "mean_interband_ε2_from_800_to_2500_nm": 39}, "ground_state": {"method": "r²SCAN", "program": "dft", "energy_above_hull_meV_per_atom": 2, "magnetic_order": "none"}, "notes_on_the_results": {"notes": ["The free electrons' plasma energy is 3.52 eV (3.5 across c and 3.6 along c). The mean ε₁ first rises through zero at 0.64 eV, but with an ε₂ of 50 that is too damped to count as a plasmon. The lowest zero that is sharp, or has little loss, is the plasmon at 12.39 eV.", "Up to 8 eV, the mean ε₂ of the transitions between bands has a local peak of 35 at 1.7 eV. It is already over 1 at 0.3 eV, the lowest energy that is looked at, so no onset is given. A clear window, in which it stays under 1 just above the plasmon, is looked for only where the plasmon lies under 5 eV.", "The absorption of a small sphere of it in water has no strong, clear peak between 0.5 and 5 eV, but rises to 59 μm² per μm³ by 5 eV. The sphere's plasmon needs ε₁ near −3.5 and a small ε₂."]}, "run_times": {"this_property": ["r²SCAN single point with independent-particle optics (12 atoms, 256 k-points, 244 bands, k·p interpolation between the k-points): 4.1 min on 4 vCPUs (AMD EPYC)."]}}